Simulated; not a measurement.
{"formula": "CuAu2PS4", "space_group": "P1", "property": "piezoelectric response", "method": {"name": "r²SCAN, from the Berry phases and stresses of strained cells, the Born charges and the vibrations at Γ, at 0 K", "program": "dft", "known_error": "In our tests of r²SCAN on three crystals like wurtzite, d₃₃ was 2 to 20% from the measured one, and a soft crystal's coefficients, or those whose electrons' and atoms' parts largely cancel, can be much further off."}, "notes": ["The coefficients are the independent ones of one domain, in Voigt's notation, with x along a and y in the plane of a and b. e is for a held strain, and d for a free crystal. Both change sign in the inverted crystal.", "The values leave out spin–orbit coupling.", "The remaining notes are on the crystal's structure and ground state.", "r²SCAN puts Cu's and Ag's filled d levels too high, so such a compound's gap is typically 0.6 to 1.1 eV too narrow, and can close.", "With spin–orbit coupling a gap in r²SCAN is usually too narrow, so it needn't be nearer the real one than the gap without."], "structure": {"cell": {"a": 5.914, "b": 5.968, "c": 6.129, "alpha": 118.1, "beta": 116.71, "gamma": 90.58}, "sites": [["Cu", "1a", 0, 0, 0], ["Au", "1a", 0.4802, 0.6387, 0.9466], ["Au", "1a", 0.4966, 0.7229, 0.4809], ["P", "1a", 0.7648, 0.2374, 0.4895], ["S", "1a", 0.0365, 0.5904, 0.6863], ["S", "1a", 0.4127, 0.2654, 0.2027], ["S", "1a", 0.697, 0.1824, 0.7728], ["S", "1a", 0.9074, 0.936, 0.291]], "relaxed_in": "r²SCAN", "starting_structure": "a calculated one from the Alexandria database"}, "values": {"largest_longitudinal_e_C_per_m2": 0.82, "largest_longitudinal_d_pC_per_N": 14.1, "largest_shear_d_pC_per_N": 19.5, "size_of_hydrostatic_d_pC_per_N": 13.0, "largest_longitudinal_g_mV_m_per_N": 134, "largest_thickness_coupling_k2_percent": 9.0, "largest_shear_thickness_coupling_k2_percent": 6.8, "largest_clamped_film_e31f_C_per_m2": 0.33, "largest_harvesting_figure_GPa": 1.2, "e_C_per_m2": {"e11": -0.05, "e12": -0.09, "e13": -0.2, "e14": -0.16, "e15": -0.1, "e16": 0.2, "e21": 0.28, "e22": 0.56, "e23": 0.19, "e24": 0.21, "e25": -0.01, "e26": -0.08, "e31": 0.11, "e32": 0.2, "e33": 0.1, "e34": 0.22, "e35": 0.04, "e36": -0.1}, "d_pC_per_N": {"d11": 1.0, "d12": 0.4, "d13": -6.8, "d14": -4.9, "d15": -5.6, "d16": 14.6, "d21": 4.9, "d22": 7.8, "d23": -1.7, "d24": 5.1, "d25": -0.1, "d26": -8.4, "d31": 2.0, "d32": 1.9, "d33": 0.5, "d34": 7.5, "d35": 1.6, "d36": -8.3}}, "ground_state": {"method": "r²SCAN", "program": "dft", "energy_above_hull_meV_per_atom": 57, "magnetic_order": "none"}, "notes_on_the_results": {"notes": ["Elastic constants, with the atoms free and no field: C₁₁ = 51.5, C₁₂ = 16.0, C₁₃ = 27.0, C₂₂ = 64.1, C₂₃ = 22.1, C₃₃ = 45.3, C₄₄ = 27.2, C₅₅ = 24.3 and C₆₆ = 18.0 GPa, among others.", "The longitudinal e is largest in size along (x, y, z) = (−0.30, 0.83, 0.47), at +0.82 C/m². Of that, +0.47 comes from the electrons with the atoms held, and +0.35 from the atoms' shifts, to which the vibration at 57 cm⁻¹ (58% Au, 21% Cu and 19% S, by kinetic energy) gives +0.28.", "A plate's most nearly longitudinal thickness vibration has a coupling k² of up to 9.0%, with the plate's normal along (x, y, z) = (−0.52, 0.77, 0.37). Along it, the static permittivity with the cell held is 10.6, and the stiffness against stretching is 60 GPa. A shear thickness vibration's k² is up to 6.8%, with the normal along (x, y, z) = (−0.75, 0.12, 0.65). Its motion is along (x, y, z) = (0.19, 0.98, 0.08), with an e of 0.37 C/m² in size and a stiffness at zero field of 22.1 GPa. The static permittivity along that normal is 9.8.", "In a film that its substrate holds in the plane, the transverse coefficient e₃₁,f, which is the charge on its faces for a stretch in the plane, is up to 0.33 C/m² in size, with the film's normal along (x, y, z) = (−0.99, 0.00, 0.12). With that normal, e₃₁,f is +0.33 C/m² for a stretch along (x, y, z) = (0.10, 0.55, 0.83), against +0.04 for one across that. Of the +0.33, +0.34 comes from the electrons with the atoms held, and −0.01 from the atoms' shifts. The harvesting figure e₃₁,f²/ε is up to 1.2 GPa, with the normal along (x, y, z) = (−0.82, −0.21, 0.52), where the film's relative permittivity is 9.9.", "In size, the largest longitudinal d is 14.1 pC/N, along (x, y, z) = (−0.54, 0.78, 0.32). The largest voltage coefficient g of a plate with electrodes on its faces, which is d over the free crystal's permittivity, both along its normal, is 134 mV m/N, along (x, y, z) = (−0.58, 0.77, 0.28). The largest shear coefficient of any cut is 19.5 pC/N in size, with the field along (x, y, z) = (−0.85, 0.14, 0.51), and the shear in a plane that contains the field. The hydrostatic coefficient, which is the polarisation that an equal pressure on all sides gives, is 13.0 pC/N in size."]}, "run_times": {"this_property": ["r²SCAN DFPT Γ-point phonons, permittivity and Born charges with their ground state (8 atoms, 5×5×5 k-mesh, further k-points of its own for the field's response): 35 s on 16 vCPUs (AMD EPYC).", "r²SCAN single point with Berry-phase polarisation, 13 runs (8 atoms, 6×6×6 k-mesh): 22 to 73 s each on 4 vCPUs, summing to 8.7 min.", "Together these used 44 vCPU-minutes."]}}